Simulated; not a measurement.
{"material": "ScNiSi on GaN(0001)", "family": "contacts to nitride semiconductors", "design": {"semiconductor": "GaN", "face": "(0001)", "contact": "ScNiSi"}, "name": "ScNiSi on GaN(0001)", "semiconductor": "GaN", "semiconductor_face": "(0001)", "contact": "ScNiSi", "contact_structure": "relaxed from COD 1523283", "contact_space_group": "Pnma", "spin": "none, so any magnetic order is left out", "terminating_element": null, "segregated_element": null, "method": "Periodic cells of alternating semiconductor and contact, each with two interfaces and its own orientation of the contact, which takes the strain. The learned potential PET-MAD chose each cell's endings and arrangement. Our DFT code then relaxed all but the semiconductor's middle in r²SCAN (PAW, 480 eV). A barrier joins r²SCAN's Fermi level to the bulk's HSE06 band edges through the electrostatic potential in that middle, with spin–orbit coupling in the valence edge. It is the named face's, and the interface energy is the mean of that face's and the opposite one's. The interface energy is against the bulk semiconductor and the strained contact, whose strain energy is the learned potential's, at the chemical potentials given, which are in the middle of any range that is left free, and against the pure element for any added atoms. That with no reservoir has each cell at the potentials that favour it least, of those that the two crystals allow. A relaxation has settled once its forces are under 0.12 eV/Å and the next step promises under 0.03 eV, or once they are under 0.35 eV/Å and two steps have gained under 0.03 eV.", "check_against_measurements": {"summary": "This method failed its comparison with measurements on such contacts. Against published electron barriers of 13 contacts on GaN and AlN, it was 1.16 eV off (root mean square), though studies of n-type and p-type layers differ by more than that among themselves. Within one study, the difference between two contacts was 1.00 eV off, which is worse than the 0.42 eV of predicting none. AlGaN₂, BN, most compounds and interface energies are unchecked. That comparison came before the search was made to favour stoichiometric faces, and a rerun of most of its cases was still worse than predicting none. The calculated gaps of GaN and AlN are 3.15 and 5.61 eV, against a measured 3.43 (Liu et al., MRS Proceedings) and 6.02 (Physical Review B 82, 075208, 2010). So these values are this method's, and aren't known to be a real contact's.", "properties": {}}, "notes": ["with one cell, the barrier is that of the arrangement found, and another search could give a different one", "on this polar face the barrier is rough, as the potential's slope in the semiconductor's middle is followed in a straight line to the face", "every interface is clean and at 0 K; the search lets the outer 3 to 4 Å of each crystal mix, which for a reactive metal can take up most or all of the contact, as that may be only 11 Å thick", "the search is short and can miss the lowest arrangement, and the barriers have no image lowering or band bending", "the k-mesh is shifted to leave out the zone's centre, so states at a band's very edge aren't sampled; a negative barrier means that the Fermi level lies in the band, and its size is rough", "VASP supplied the band edges' small steps from the k-mesh to the true extrema, and the spin–orbit shift", "in choosing the cells, any more or less N than a stoichiometric face has was priced at whichever end of the semiconductor's range of chemical potentials favours it least", "the search could add or remove outer atoms, so the element that meets the contact needn't be the one that usually ends this face"], "caution": "Some of these results are doubtful; see the notes after them.", "electron_barrier_eV": 1.12, "hole_barrier_eV": 2.04, "hse06_band_gap_eV": 3.15, "interface_energy_J_per_m2": 0.9, "interface_energy_with_no_reservoir_J_per_m2": 2.52, "values_are": "means over the cells", "cells_without_a_result": 0, "barrier_standard_error_eV": 0.27, "barrier_standard_error_is": "from the 0.27 eV by which such a contact's cells usually scatter", "chemical_potentials_against_the_elements_eV": {"Ga": -0.65, "N": -0.65, "Sc": -0.92, "Ni": -0.92, "Si": -0.92}, "cells": [{"contact_face": "(100)", "contact_strains_percent": [5.8, 5.8], "area_angstrom2": 61.6, "formula": "Ga55N60Ni16Sc21Si16", "electron_barrier_eV": 1.12, "hole_barrier_eV": 2.04, "interface_energy_J_per_m2": 0.9, "rough_electron_barrier_at_the_opposite_face_eV": 0.68, "depth_of_the_deepest_atom_whose_bonding_differs_from_the_bulks_angstrom": 5.2, "k_mesh": [4, 4, 1], "largest_force_eV_per_angstrom": 0.136, "relaxation_settled": true, "thickest_mixed_layer_angstrom": 1.5, "contact_atoms": 53, "contact_atoms_over_3.6_angstrom_from_the_semiconductors": 31, "structure_from_the_learned_potential": {"lattice_angstrom": [[-1.594, 8.284, 0.0], [-6.377, -5.523, 0.0], [1.497, 2.506, 35.904]], "species": ["Sc", "Sc", "Sc", "Sc", "Ni", "Ni", "Ni", "Ni", "Si", "Si", "Si", "Si", "Sc", "Sc", "Sc", "Sc", "N", "N", "N", "N", "N", "N", "N", "Sc", "Ga", "Ga", "Ga", "Ga", "Ga", "Ga", "N", "N", "N", "N", "N", "N", "N", "Ga", "Ga", "Ga", "Ga", "Ga", "Ga", "Ga", "N", "N", "N", "N", "N", "N", "N", "Ga", "Ga", "Ga", "Ga", "Ga", "Ga", "Ga", "N", "N", "N", "N", "N", "N", "N", "Ga", "Ga", "Ga", "Ga", "Ga", "Ga", "Ga", "N", "N", "N", "N", "N", "N", "N", "Ga", "Ga", "Ga", "Ga", "Ga", "Ga", "Ga", "N", "N", "N", "N", "N", "N", "N", "Ga", "Ga", "Ga", "Ga", "Ga", "Ga", "Ga", "N", "N", "N", "N", "N", "N", "N", "Ga", "Ga", "Ga", "Ga", "Ga", "Ga", "Ga", "N", "Ga", "Ga", "Ga", "N", "Ga", "Ga", "N", "N", "Ga", "N", "N", "N", "Ga", "N", "Sc", "N", "Sc", "Sc", "Sc", "N", "N", "Ni", "Si", "Si", "Si", "Si", "Ni", "Ni", "Ni", "Sc", "Sc", "Sc", "Sc", "Ni", "Ni", "Si", "Si", "Si", "Si", "Ni", "Ni", "Sc", "Sc", "Sc", "Sc", "Ni", "Ni", "Si", "Si", "Si", "Si", "Ni", "Ni"], "cartesian_positions_angstrom": [[-6.315, 0.056, -15.784], [-5.527, -4.125, -15.745], [-3.576, 2.692, -15.644], [-2.778, -1.438, -15.653], [-5.009, -1.807, -14.256], [-1.735, 0.903, -14.535], [-5.78, 2.235, -14.169], [-2.516, 5.064, -14.492], [-1.773, 7.36, -14.403], [-0.978, 3.2, -14.447], [-4.938, 4.558, -14.118], [-4.102, 0.474, -14.049], [-6.592, -0.01, -12.802], [-5.612, -4.237, -12.547], [-3.275, -1.776, -12.208], [-3.242, 3.436, -12.19], [-3.258, 5.374, -10.957], [-6.168, -5.332, -10.841], [-4.758, -2.744, -10.837], [-3.187, -0.157, -10.738], [-1.65, 2.765, -10.775], [-4.646, 2.742, -10.73], [-6.43, 0.024, -10.709], [-1.385, -0.942, -10.122], [-6.275, 1.9, -10.14], [-1.621, 4.585, -10.058], [-4.844, -0.902, -10.034], [-3.153, 1.675, -10.041], [-6.404, -3.572, -10.021], [-4.815, 4.551, -10.011], [-6.365, 1.855, -8.161], [-1.613, 4.607, -8.123], [-4.796, -0.921, -8.104], [-6.377, -3.655, -8.102], [-4.786, 4.607, -8.094], [-3.176, 1.806, -8.103], [-1.563, -0.924, -8.054], [-6.387, 0.02, -7.476], [-4.772, 2.744, -7.468], [-1.609, 2.765, -7.452], [-3.174, -0.025, -7.444], [-7.942, 2.771, -7.448], [-4.783, -2.749, -7.438], [-3.189, 5.528, -7.429], [-4.781, -2.759, -5.506], [-6.381, 0.005, -5.528], [-3.191, -0.003, -5.504], [-4.779, 2.758, -5.523], [0.012, 0.008, -5.509], [-1.594, 2.762, -5.514], [-3.189, 5.516, -5.497], [-6.376, -3.678, -4.86], [-1.59, 4.603, -4.862], [-4.786, -0.915, -4.863], [-6.371, 1.842, -4.863], [-1.59, -0.918, -4.867], [-3.188, 1.839, -4.864], [-4.783, 4.597, -4.861], [-6.377, -3.682, -2.917], [-1.594, 4.602, -2.917], [-4.783, -0.92, -2.917], [-6.377, 1.841, -2.917], [-1.594, -0.92, -2.917], [-3.188, 1.841, -2.917], [-4.783, 4.602, -2.917], [-4.783, -2.761, -2.277], [-6.377, 0.0, -2.277], [-3.188, 0.0, -2.277], [-4.783, 2.761, -2.277], [0.0, 0.0, -2.277], [-1.594, 2.761, -2.277], [-3.188, 5.522, -2.277], [-4.783, -2.761, -0.32], [-6.377, 0.0, -0.32], [-3.188, 0.0, -0.32], [-4.783, 2.761, -0.32], [0.0, 0.0, -0.32], [-1.594, 2.761, -0.32], [-3.188, 5.522, -0.32], [-6.377, -3.682, 0.32], [-1.594, 4.602, 0.32], [-4.783, -0.92, 0.32], [-6.377, 1.841, 0.32], [-1.594, -0.92, 0.32], [-3.188, 1.841, 0.32], [-4.783, 4.602, 0.32], [-6.377, -3.682, 2.277], [-1.594, 4.602, 2.277], [-4.783, -0.92, 2.277], [-6.377, 1.841, 2.277], [-1.594, -0.92, 2.277], [-3.188, 1.841, 2.277], [-4.783, 4.602, 2.277], [-4.783, -2.761, 2.917], [-6.377, 0.0, 2.917], [-3.188, 0.0, 2.917], [-4.783, 2.761, 2.917], [0.0, 0.0, 2.917], [-1.594, 2.761, 2.917], [-3.188, 5.522, 2.917], [-4.762, -2.805, 4.843], [-6.37, 0.039, 4.914], [-3.224, -0.013, 4.936], [-4.761, 2.78, 4.911], [-0.045, -0.001, 4.854], [-1.611, 2.734, 4.855], [-3.157, 5.562, 4.901], [-6.376, -3.684, 5.207], [-1.562, 4.596, 5.588], [-4.834, -0.962, 5.653], [-6.394, 1.899, 5.624], [-1.621, -0.883, 5.579], [-3.197, 1.822, 5.567], [-4.73, 4.632, 5.519], [-4.658, 4.82, 7.53], [-4.713, 2.946, 8.007], [-2.971, 5.682, 8.083], [-4.763, -2.208, 7.804], [-1.403, -0.732, 7.621], [-7.47, 2.825, 7.81], [-1.392, 3.363, 7.774], [-3.099, 2.008, 7.581], [-6.298, -3.466, 8.271], [-2.908, 0.317, 8.552], [-1.442, 4.972, 9.057], [-6.051, 2.297, 9.215], [-4.483, -0.773, 9.085], [-6.014, 0.339, 9.682], [-4.209, 4.971, 10.817], [-0.647, 1.589, 10.436], [-2.433, 0.495, 10.497], [-5.429, 3.188, 11.02], [-2.076, 4.957, 11.002], [-3.556, -1.408, 10.86], [-1.172, 3.158, 11.663], [-7.392, 3.526, 11.921], [-5.636, 0.45, 12.177], [-3.381, 1.041, 11.962], [-7.316, 1.904, 12.653], [-6.164, -1.724, 12.543], [-4.16, 4.959, 12.724], [-4.807, -3.466, 13.081], [-1.485, -1.33, 13.338], [-2.746, 3.045, 12.845], [-3.94, -1.159, 14.045], [-4.782, 2.427, 14.077], [-1.665, 5.182, 14.155], [-0.959, 1.267, 13.719], [-0.947, 7.607, 15.136], [0.041, 3.412, 15.056], [-4.788, -3.883, 15.343], [-5.692, 0.252, 15.592], [-1.675, -1.113, 15.7], [-2.455, 2.963, 15.625], [-4.024, 4.84, 16.024], [-3.286, 0.739, 16.06], [-4.467, -1.74, 17.136], [-5.316, 2.522, 17.131], [-1.557, 5.297, 17.181], [-0.698, 1.206, 17.073], [-1.913, -1.186, 18.11], [-2.705, 2.922, 18.094], [-4.249, 4.799, 18.43], [-3.484, 0.649, 18.464], [-1.117, 7.55, 18.938], [-0.31, 3.4, 18.942], [-5.076, -3.956, 18.992], [-5.867, 0.191, 18.902]]}, "structure_relaxed_in_r2scan": {"lattice_angstrom": [[-1.594, 8.284, 0.0], [-6.377, -5.523, 0.0], [1.482, 2.402, 35.844]], "species": ["Sc", "Sc", "Sc", "Sc", "Ni", "Ni", "Ni", "Ni", "Si", "Si", "Si", "Si", "Sc", "Sc", "Sc", "Sc", "N", "N", "N", "N", "N", "N", "N", "Sc", "Ga", "Ga", "Ga", "Ga", "Ga", "Ga", "N", "N", "N", "N", "N", "N", "N", "Ga", "Ga", "Ga", "Ga", "Ga", "Ga", "Ga", "N", "N", "N", "N", "N", "N", "N", "Ga", "Ga", "Ga", "Ga", "Ga", "Ga", "Ga", "N", "N", "N", "N", "N", "N", "N", "Ga", "Ga", "Ga", "Ga", "Ga", "Ga", "Ga", "N", "N", "N", "N", "N", "N", "N", "Ga", "Ga", "Ga", "Ga", "Ga", "Ga", "Ga", "N", "N", "N", "N", "N", "N", "N", "Ga", "Ga", "Ga", "Ga", "Ga", "Ga", "Ga", "N", "N", "N", "N", "N", "N", "N", "Ga", "Ga", "Ga", "Ga", "Ga", "Ga", "Ga", "N", "Ga", "Ga", "Ga", "N", "Ga", "Ga", "N", "N", "Ga", "N", "N", "N", "Ga", "N", "Sc", "N", "Sc", "Sc", "Sc", "N", "N", "Ni", "Si", "Si", "Si", "Si", "Ni", "Ni", "Ni", "Sc", "Sc", "Sc", "Sc", "Ni", "Ni", "Si", "Si", "Si", "Si", "Ni", "Ni", "Sc", "Sc", "Sc", "Sc", "Ni", "Ni", "Si", "Si", "Si", "Si", "Ni", "Ni"], "cartesian_positions_angstrom": [[-6.338, 0.06, -15.798], [-5.567, -4.119, -15.75], [-3.543, 2.686, -15.633], [-2.752, -1.41, -15.649], [-5.001, -1.815, -14.281], [-1.745, 0.908, -14.57], [-5.779, 2.254, -14.187], [-2.536, 5.062, -14.525], [-1.786, 7.349, -14.405], [-0.986, 3.205, -14.418], [-4.945, 4.558, -14.099], [-4.106, 0.483, -14.019], [-6.571, -0.002, -12.816], [-5.65, -4.277, -12.588], [-3.302, -1.763, -12.229], [-3.272, 3.409, -12.221], [-3.271, 5.374, -10.938], [-6.171, -5.328, -10.834], [-4.766, -2.736, -10.818], [-3.182, -0.167, -10.684], [-1.655, 2.757, -10.757], [-4.646, 2.733, -10.703], [-6.438, 0.021, -10.711], [-1.387, -0.951, -10.134], [-6.282, 1.897, -10.153], [-1.635, 4.578, -10.075], [-4.849, -0.902, -10.035], [-3.146, 1.675, -10.037], [-6.402, -3.568, -10.036], [-4.822, 4.555, -10.028], [-6.368, 1.852, -8.15], [-1.616, 4.606, -8.117], [-4.801, -0.923, -8.092], [-6.38, -3.658, -8.1], [-4.79, 4.607, -8.089], [-3.177, 1.806, -8.087], [-1.565, -0.926, -8.049], [-6.392, 0.018, -7.481], [-4.775, 2.745, -7.477], [-1.607, 2.764, -7.459], [-3.177, -0.028, -7.453], [-7.946, 2.77, -7.458], [-4.787, -2.754, -7.445], [-3.192, 5.524, -7.439], [-4.782, -2.76, -5.502], [-6.383, 0.004, -5.522], [-3.191, -0.006, -5.5], [-4.78, 2.759, -5.519], [0.01, 0.007, -5.507], [-1.596, 2.763, -5.51], [-3.19, 5.516, -5.496], [-6.378, -3.679, -4.865], [-1.593, 4.602, -4.865], [-4.788, -0.917, -4.868], [-6.373, 1.842, -4.868], [-1.59, -0.92, -4.871], [-3.19, 1.837, -4.87], [-4.784, 4.597, -4.865], [-6.377, -3.682, -2.917], [-1.594, 4.602, -2.917], [-4.783, -0.92, -2.917], [-6.377, 1.841, -2.917], [-1.594, -0.92, -2.917], [-3.188, 1.841, -2.917], [-4.783, 4.602, -2.917], [-4.783, -2.761, -2.277], [-6.377, 0.0, -2.277], [-3.188, 0.0, -2.277], [-4.783, 2.761, -2.277], [0.0, 0.0, -2.277], [-1.594, 2.761, -2.277], [-3.188, 5.522, -2.277], [-4.783, -2.761, -0.32], [-6.377, 0.0, -0.32], [-3.188, 0.0, -0.32], [-4.783, 2.761, -0.32], [0.0, 0.0, -0.32], [-1.594, 2.761, -0.32], [-3.188, 5.522, -0.32], [-6.377, -3.682, 0.32], [-1.594, 4.602, 0.32], [-4.783, -0.92, 0.32], [-6.377, 1.841, 0.32], [-1.594, -0.92, 0.32], [-3.188, 1.841, 0.32], [-4.783, 4.602, 0.32], [-6.377, -3.682, 2.277], [-1.594, 4.602, 2.277], [-4.783, -0.92, 2.277], [-6.377, 1.841, 2.277], [-1.594, -0.92, 2.277], [-3.188, 1.841, 2.277], [-4.783, 4.602, 2.277], [-4.783, -2.761, 2.917], [-6.377, 0.0, 2.917], [-3.188, 0.0, 2.917], [-4.783, 2.761, 2.917], [0.0, 0.0, 2.917], [-1.594, 2.761, 2.917], [-3.188, 5.522, 2.917], [-4.772, -2.812, 4.817], [-6.375, 0.027, 4.892], [-3.204, -0.003, 4.91], [-4.758, 2.776, 4.897], [-0.04, 0.032, 4.852], [-1.591, 2.727, 4.84], [-3.165, 5.564, 4.878], [-6.363, -3.663, 5.494], [-1.58, 4.588, 5.55], [-4.809, -0.956, 5.592], [-6.403, 1.886, 5.575], [-1.601, -0.88, 5.551], [-3.177, 1.831, 5.536], [-4.749, 4.641, 5.484], [-4.679, 4.791, 7.494], [-4.742, 2.923, 7.974], [-2.981, 5.602, 8.054], [-4.72, -2.198, 7.694], [-1.398, -0.798, 7.616], [-7.477, 2.701, 7.754], [-1.471, 3.332, 7.704], [-3.112, 1.982, 7.574], [-6.299, -3.508, 7.725], [-2.926, 0.252, 8.53], [-1.442, 4.871, 9.022], [-6.1, 2.267, 9.172], [-4.491, -0.852, 9.066], [-6.014, 0.268, 9.672], [-4.211, 4.896, 10.75], [-0.667, 1.498, 10.372], [-2.45, 0.46, 10.451], [-5.472, 3.098, 11.005], [-2.058, 4.844, 10.98], [-3.561, -1.511, 10.839], [-1.165, 3.032, 11.611], [-7.49, 3.39, 11.855], [-5.7, 0.378, 12.103], [-3.434, 0.943, 11.912], [-7.353, 1.809, 12.649], [-6.169, -1.802, 12.47], [-4.176, 4.879, 12.643], [-4.817, -3.546, 12.978], [-1.499, -1.435, 13.334], [-2.81, 2.966, 12.757], [-3.967, -1.271, 13.993], [-4.804, 2.342, 14.037], [-1.686, 5.061, 14.115], [-1.004, 1.19, 13.603], [-0.992, 7.506, 15.097], [0.019, 3.313, 15.007], [-4.841, -3.983, 15.246], [-5.725, 0.167, 15.551], [-1.715, -1.228, 15.65], [-2.472, 2.836, 15.549], [-4.068, 4.709, 15.977], [-3.345, 0.642, 16.023], [-4.474, -1.843, 17.056], [-5.345, 2.44, 17.064], [-1.6, 5.172, 17.13], [-0.735, 1.111, 16.994], [-1.922, -1.289, 18.042], [-2.721, 2.805, 17.994], [-4.268, 4.696, 18.382], [-3.492, 0.551, 18.421], [-1.143, 7.455, 18.875], [-0.326, 3.295, 18.869], [-5.091, -4.051, 18.924], [-5.891, 0.096, 18.829]]}}], "notes_on_the_results": {"notes": ["in cell 1 the two interfaces together hold much more N than the semiconductor's formula gives, as the search could add and remove atoms; a real contact with less N to draw on could have another barrier", "the search could add or remove atoms at the chemical potentials given, as if from a reservoir, and the interface energy includes what that gained; had the two crystals been their only source, with pure elements left over, the same cells would give 2.52 J/m², or less if those elements reacted in turn"]}, "run_times": ["structure search with the learned potential PET-MAD (168 atoms): 1,081 s on 16 vCPUs (AMD EPYC).", "r²SCAN relaxation in our DFT code (168 atoms): 269 s on 16 vCPUs (AMD EPYC).", "r²SCAN single point in our DFT code (168 atoms): 1,100 s on 16 vCPUs (AMD EPYC)."]}